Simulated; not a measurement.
{"material": "amorphous SiO₂/largely crystalline HfO₂ with an oxide layer of 50% Ga and 50% Mo", "family": "dipole layers between amorphous silica and largely crystalline hafnia", "design": {"dopant": "Ga", "codopant": "Mo", "share": 50}, "added_cations_1e14_per_cm2": {"Ga": 3.63, "Mo": 3.63}, "method": "Learned potentials made this structure. NEP89 quenched the two films, and PET-MAD relaxed them, and then, with every mass set to 25 u, melted the middle of the stack at 5000 K, held it at 3200 K for 4.5 ps, cooled it to 1400 K in 9 ps and then to 100 K, and relaxed it. r²SCAN at 500 eV (PAW, Γ point, dipole correction) then relaxed it for up to 12 steps, towards 0.12 eV/Å. Atoms tagged 0 stayed where the potentials put them, and those tagged 2 moved as one body. The undoped stacks' and crystalline oxides' values were calculated beforehand in the DFT code, with the same PAW files. A threshold shift is the vacuum step of a blank, which is the same stack with a layer of HfO₂, less this stack's.", "check_against_measurements": "This method missed its check: for six elements, differences between mean shifts were 0.32 V off, where 0.25 was allowed and predicting no change gives 0.44. That supports a large change's direction, and not its size. The other quantities are unchecked. No measured shift was compared for Ga. No measured shift was compared for Mo.", "limits": "There is no silicon channel, gate metal or fixed charge, and the layer was put at the interface by hand. The potentials have no explicit long-range electrostatics. PET-MAD's energies favour large dipoles more than r²SCAN's do, so it probably exaggerates differences between layers. The slab's free faces can set its gap. The melt's height is fixed by an assumed volume for each oxide, which the added thickness mostly repeats.", "note": "This is one small glass. Its step scatters from glass to glass by 0.6 to 1.2 V, depending on the layer, so only the mean of many is a prediction. A state's shares are as the DFT code divides it among the atoms, and another division would give other shares.", "zero_of_the_shifts": "The blank only adds HfO₂ to HfO₂, which should shift nothing, yet its vacuum step lies 0.26 ± 0.05 V from that of the stack with no layer, for an unknown cause. So the zero of these shifts is unsure by about that much, and those from the blank were mostly more negative than the measured ones.", "threshold_shift_of_all_cells_V": {"mean": -0.004, "standard_error": 0.075, "cells": 128, "mean_from_the_stack_with_no_layer": 0.261}, "r2SCAN": {"vacuum_step_hafnia_less_silica_eV": -1.519, "slab_gap_eV": 2.473, "highest_filled_state_shares": {"O": 0.95, "Si": 0.05, "Hf": 0.0, "Ga": 0.0, "Mo": 0.0}, "lowest_empty_state_shares": {"O": 0.36, "Si": 0.01, "Hf": 0.01, "Ga": 0.03, "Mo": 0.59}, "threshold_shift_V": -0.03, "largest_force_left_eV_per_angstrom": 0.095, "dopants": {"Ga": {"effective_coordination_number": 4.07, "oxygen_bond_angstrom": 1.862, "share_of_its_oxygens_on_Si": 0.19, "share_of_its_oxygens_on_Hf": 0.81}, "Mo": {"effective_coordination_number": 4.01, "oxygen_bond_angstrom": 1.792, "share_of_its_oxygens_on_Si": 0.06, "share_of_its_oxygens_on_Hf": 0.67}}, "Si_O_Si_bridges": 45, "oxygens_on_one_Si": 6, "O_O_bonds": 0}, "structure_from_the_learned_potentials": {"cell_angstrom": [10.5, 10.5, 30.0], "elements": "O O Si O O O O O O O Si O O O Si Si O O Si Si O O Si Si O O Si O Si Si O Si Si Si Si Si O Si Si O Si O Si O O O O O Si O O O O O O Si O O O O O O O Si O O Si O O O O O Hf O O Hf O O O O O Hf Hf Hf O Hf O O O O Hf O O O Hf O O Hf Hf O O O O O O O Hf O O O Hf Hf Hf O O O O O O O O Hf O O O Hf Hf Hf O Hf O Hf O O Hf O O O O Hf Hf Hf O O Ga Ga O O O O O O O Mo O Mo O O Ga Mo O O O O O O Ga O Mo O", "tags": "01011101001011010000100101111100011100000000010100001111011111011111100021121221221111222221221111221121121221112112212122112112122221121122122111111111111111111111111111", "positions_angstrom": [[8.918, 8.432, 8.492], [3.436, 10.038, 16.068], [9.775, 1.052, 7.258], [7.922, 10.3, 10.217], [9.528, 8.526, 11.283], [5.681, 0.901, 11.321], [4.837, 8.443, 8.09], [9.854, 3.987, 13.865], [6.283, 1.078, 8.706], [0.777, 1.049, 6.671], [6.462, 8.032, 12.177], [5.702, 6.305, 5.661], [2.388, 9.98, 9.635], [4.773, 6.515, 10.034], [7.134, 6.383, 6.534], [9.953, 8.562, 15.85], [3.78, 4.45, 5.406], [2.109, 9.531, 5.546], [1.842, 8.138, 6.387], [5.511, 2.351, 8.06], [9.859, 6.469, 12.81], [2.535, 3.349, 7.36], [4.111, 5.93, 6.057], [7.956, 3.908, 10.513], [6.579, 3.515, 7.837], [9.951, 8.633, 14.205], [1.057, 0.58, 9.683], [4.027, 4.721, 11.892], [9.319, 7.979, 12.851], [8.42, 8.775, 10.068], [4.159, 5.885, 7.681], [8.142, 3.76, 7.559], [2.794, 3.078, 8.929], [2.024, 1.016, 12.297], [2.569, 4.092, 11.526], [10.218, 4.944, 12.538], [8.94, 2.442, 6.958], [2.239, 0.499, 6.244], [9.228, 8.556, 6.901], [8.087, 7.658, 6.132], [5.133, 6.892, 8.524], [8.111, 5.044, 6.534], [3.501, 2.99, 6.095], [4.367, 2.756, 9.129], [4.866, 2.257, 6.586], [0.785, 0.623, 11.294], [2.849, 6.98, 5.738], [6.558, 4.7, 10.804], [3.508, 9.333, 8.419], [3.264, 0.193, 7.525], [6.653, 6.576, 8.076], [2.259, 8.384, 7.956], [7.067, 7.99, 10.622], [1.265, 4.81, 12.155], [2.533, 2.546, 11.982], [4.8, 0.204, 12.492], [0.204, 7.961, 6.444], [2.435, 4.292, 9.919], [7.668, 2.34, 10.656], [7.114, 2.744, 13.713], [4.614, 1.139, 13.86], [1.696, 0.883, 13.858], [8.663, 4.085, 9.07], [6.881, 1.01, 10.242], [5.487, 9.242, 12.626], [9.121, 4.376, 11.513], [5.264, 5.575, 11.277], [1.771, 1.94, 9.296], [1.461, 5.068, 17.287], [9.102, 10.183, 6.649], [2.8, 1.732, 5.313], [9.939, 0.973, 8.878], [10.398, 7.981, 24.26], [3.504, 4.426, 18.81], [10.357, 5.107, 19.138], [6.898, 2.734, 24.263], [1.747, 4.787, 20.871], [1.651, 4.027, 24.634], [3.398, 1.258, 22.873], [3.797, 6.821, 14.876], [10.396, 9.233, 22.677], [3.398, 2.732, 24.261], [3.772, 3.676, 20.668], [7.04, 8.763, 20.41], [7.547, 8.139, 18.488], [8.19, 3.221, 17.773], [8.648, 1.588, 24.687], [3.398, 6.509, 22.875], [6.899, 6.508, 22.874], [8.646, 9.277, 24.635], [8.648, 5.396, 23.162], [5.761, 8.121, 16.384], [10.399, 6.511, 22.871], [1.647, 1.586, 24.685], [0.326, 8.742, 20.423], [0.424, 7.5, 18.779], [9.22, 4.426, 16.238], [10.144, 3.84, 20.601], [3.398, 7.982, 24.262], [5.148, 1.586, 24.686], [5.259, 7.842, 20.509], [8.61, 5.137, 21.139], [10.398, 1.26, 22.874], [6.146, 3.077, 18.585], [5.552, 2.688, 20.905], [5.149, 6.836, 24.687], [6.872, 4.319, 20.43], [6.897, 9.232, 22.678], [10.397, 3.983, 22.68], [9.345, 7.213, 16.532], [2.903, 1.257, 15.386], [8.998, 6.758, 18.465], [6.899, 7.981, 24.262], [2.104, 7.604, 20.557], [0.7, 2.213, 19.96], [5.144, 4.027, 24.635], [8.645, 4.028, 24.637], [6.491, 0.328, 15.67], [6.898, 1.259, 22.875], [8.974, 7.89, 20.49], [8.65, 6.836, 24.687], [5.148, 0.146, 23.162], [5.214, 5.291, 16.764], [1.712, 10.323, 21.029], [3.398, 3.982, 22.677], [3.72, 9.01, 20.609], [6.914, 9.705, 17.134], [1.647, 0.147, 23.159], [2.821, 9.729, 18.881], [5.148, 5.397, 23.162], [5.147, 9.276, 24.635], [8.647, 0.147, 23.162], [6.898, 3.981, 22.679], [5.115, 5.179, 21.012], [6.591, 1.199, 19.925], [1.646, 9.277, 24.633], [8.35, 2.831, 19.999], [7.778, 1.039, 18.104], [3.398, 9.231, 22.678], [10.398, 2.732, 24.263], [1.78, 5.979, 19.134], [1.647, 5.397, 23.162], [1.647, 6.836, 24.687], [5.146, 10.491, 21.101], [4.718, 3.673, 17.541], [9.582, 0.564, 17.737], [7.09, 3.169, 16.074], [8.971, 9.764, 16.516], [7.737, 8.097, 13.152], [0.895, 8.979, 16.364], [5.681, 6.644, 12.406], [7.333, 5.426, 14.254], [3.299, 1.808, 19.872], [8.071, 3.974, 14.597], [3.154, 7.288, 17.651], [4.501, 6.88, 16.394], [9.915, 2.289, 17.353], [5.965, 10.049, 18.89], [5.93, 1.883, 15.053], [0.677, 4.444, 15.832], [7.723, 5.131, 18.638], [1.089, 5.691, 14.782], [4.42, 2.524, 16.123], [0.103, 10.261, 19.044], [3.281, 0.02, 12.008], [1.681, 3.048, 15.429], [2.458, 9.036, 17.194], [1.95, 1.291, 17.543], [1.84, 0.986, 19.274], [8.001, 0.059, 20.81]]}, "structure_after_r2SCAN": {"cell_angstrom": [10.5, 10.5, 30.0], "elements": "O O Si O O O O O O O Si O O O Si Si O O Si Si O O Si Si O O Si O Si Si O Si Si Si Si Si O Si Si O Si O Si O O O O O Si O O O O O O Si O O O O O O O Si O O Si O O O O O Hf O O Hf O O O O O Hf Hf Hf O Hf O O O O Hf O O O Hf O O Hf Hf O O O O O O O Hf O O O Hf Hf Hf O O O O O O O O Hf O O O Hf Hf Hf O Hf O Hf O O Hf O O O O Hf Hf Hf O O Ga Ga O O O O O O O Mo O Mo O O Ga Mo O O O O O O Ga O Mo O", "tags": "01011101001011010000100101111100011100000000010100001111011111011111100021121221221111222221221111221121121221112112212122112112122221121122122111111111111111111111111111", "positions_angstrom": [[8.918, 8.432, 8.492], [3.894, 10.033, 15.923], [9.775, 1.052, 7.258], [7.97, 10.296, 10.187], [9.644, 8.568, 11.206], [5.758, 0.873, 11.282], [4.837, 8.443, 8.09], [10.106, 3.99, 13.755], [6.283, 1.078, 8.706], [0.777, 1.049, 6.671], [6.599, 8.018, 12.181], [5.702, 6.305, 5.661], [2.38, 9.993, 9.631], [4.824, 6.557, 10.058], [7.134, 6.383, 6.534], [10.423, 8.546, 15.668], [3.78, 4.45, 5.406], [2.109, 9.531, 5.546], [1.842, 8.138, 6.387], [5.511, 2.351, 8.06], [9.922, 6.491, 12.726], [2.535, 3.349, 7.36], [4.111, 5.93, 6.057], [7.972, 3.898, 10.508], [6.579, 3.515, 7.837], [10.241, 8.669, 14.041], [1.076, 0.595, 9.714], [4.084, 4.77, 11.896], [9.468, 8.026, 12.767], [8.481, 8.782, 10.049], [4.159, 5.885, 7.681], [8.142, 3.76, 7.559], [2.794, 3.078, 8.929], [2.128, 1.048, 12.308], [2.648, 4.13, 11.485], [10.303, 4.984, 12.428], [8.94, 2.442, 6.958], [2.239, 0.499, 6.244], [9.228, 8.556, 6.901], [8.087, 7.658, 6.132], [5.133, 6.892, 8.524], [8.111, 5.044, 6.534], [3.501, 2.99, 6.095], [4.367, 2.756, 9.129], [4.866, 2.257, 6.586], [0.855, 0.66, 11.337], [2.849, 6.98, 5.738], [6.563, 4.663, 10.754], [3.508, 9.333, 8.419], [3.264, 0.193, 7.525], [6.653, 6.576, 8.076], [2.259, 8.384, 7.956], [7.17, 7.968, 10.624], [1.327, 4.888, 12.003], [2.595, 2.593, 11.977], [4.905, 0.166, 12.444], [0.204, 7.961, 6.444], [2.515, 4.333, 9.882], [7.731, 2.324, 10.651], [7.277, 2.884, 13.612], [4.844, 1.115, 13.799], [1.908, 0.887, 13.888], [8.663, 4.085, 9.07], [6.94, 1.006, 10.21], [5.551, 9.185, 12.57], [9.119, 4.398, 11.515], [5.337, 5.592, 11.275], [1.744, 1.975, 9.312], [1.952, 5.156, 17.052], [9.102, 10.183, 6.649], [2.8, 1.732, 5.313], [9.939, 0.973, 8.878], [11.016, 7.856, 24.082], [4.016, 4.4, 18.643], [10.946, 5.047, 18.984], [7.515, 2.608, 24.084], [2.337, 4.696, 20.715], [2.268, 3.902, 24.456], [4.015, 1.133, 22.695], [4.265, 6.861, 14.711], [11.014, 9.108, 22.498], [4.015, 2.607, 24.082], [4.352, 3.591, 20.488], [7.592, 8.701, 20.214], [8.116, 8.121, 18.295], [8.724, 3.186, 17.637], [9.266, 1.463, 24.509], [4.015, 6.384, 22.697], [7.516, 6.383, 22.696], [9.264, 9.152, 24.456], [9.266, 5.271, 22.984], [6.301, 8.077, 16.206], [11.016, 6.386, 22.693], [2.264, 1.461, 24.507], [0.899, 8.661, 20.229], [1.0, 7.454, 18.582], [9.656, 4.403, 16.131], [10.74, 3.755, 20.423], [4.016, 7.857, 24.084], [5.765, 1.461, 24.508], [5.826, 7.742, 20.285], [9.221, 5.038, 20.974], [11.015, 1.134, 22.696], [6.664, 3.072, 18.462], [6.12, 2.586, 20.777], [5.766, 6.711, 24.508], [7.463, 4.235, 20.289], [7.514, 9.107, 22.5], [11.014, 3.858, 22.502], [9.868, 7.183, 16.361], [3.24, 1.251, 15.326], [9.555, 6.723, 18.301], [7.517, 7.856, 24.083], [2.69, 7.519, 20.375], [1.293, 2.102, 19.872], [5.761, 3.902, 24.457], [9.262, 3.903, 24.458], [6.956, 0.307, 15.47], [7.516, 1.134, 22.696], [9.546, 7.808, 20.285], [9.268, 6.711, 24.509], [5.765, 0.021, 22.983], [5.691, 5.232, 16.535], [2.323, 10.232, 20.851], [4.015, 3.857, 22.498], [4.296, 8.907, 20.41], [7.427, 9.69, 16.939], [2.264, 0.021, 22.981], [3.34, 9.649, 18.688], [5.765, 5.271, 22.984], [5.765, 9.151, 24.457], [9.264, 0.022, 22.983], [7.515, 3.856, 22.5], [5.694, 5.078, 20.831], [7.14, 1.127, 19.758], [2.263, 9.152, 24.454], [8.911, 2.758, 19.824], [8.282, 0.999, 17.929], [4.016, 9.106, 22.499], [11.016, 2.607, 24.084], [2.351, 5.9, 18.959], [2.264, 5.272, 22.984], [2.264, 6.711, 24.508], [5.762, 10.355, 20.925], [5.247, 3.652, 17.394], [10.101, 0.529, 17.628], [7.551, 3.066, 15.99], [9.496, 9.752, 16.378], [7.894, 8.192, 13.128], [1.413, 8.911, 16.078], [5.89, 6.589, 12.414], [7.675, 5.506, 14.36], [3.907, 1.74, 19.613], [8.359, 3.993, 14.524], [3.709, 7.258, 17.476], [5.026, 6.85, 16.202], [10.448, 2.26, 17.289], [6.476, 9.997, 18.692], [6.26, 1.832, 14.908], [1.082, 4.523, 15.649], [8.287, 5.099, 18.518], [1.412, 5.753, 14.548], [4.836, 2.482, 16.032], [0.65, 10.195, 18.89], [3.379, 0.062, 11.967], [2.081, 3.135, 15.236], [2.93, 8.96, 16.995], [2.399, 1.234, 17.386], [2.418, 0.898, 19.124], [8.57, -0.023, 20.604]]}, "run_times": ["melt and quench of 2 cells with the learned potential PET-MAD, 64 runs (170 atoms): 2,516 to 6,238 s each on 4 vCPUs (AMD EPYC, Intel Xeon).", "r²SCAN relaxation, 128 runs (170 atoms): 104 to 777 s each on 16 vCPUs (AMD EPYC, Intel Xeon).", "HSE06 single point, 4 runs (170 atoms): 717 to 987 s each on 16 vCPUs (AMD EPYC, Intel Xeon)."]}